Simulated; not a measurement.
{"film": "amorphous In–Zn oxide (In:Zn = 1:2)", "defect": "one added H", "method": "Plane-wave PAW DFT in VASP 6.6.1, with the potentials In_d, Ga_d_GW, Zn, O and H, at 450 eV, in a periodic amorphous cell of about 72 metal atoms, made self-consistent at the one k-point (¼, ¼, ¼). Each run begins with a rough one in PBEsol, which in a charged cell gives a BRMIX warning, as it starts from neutral atoms. Every run is a single point at a structure that r²SCAN relaxed in our DFT code, in a cell that a learned potential had quenched. A defect's structure is a minimum from a search about one site. It needn't be the lowest there, nor its charge the stable one. The cell has one defect for about 100 O, and a uniform background cancels any charge. Its O are matched to the perfect film's by the least movement, which also names any vacant site, and a distance from the defect is from the nearest of that site and its H. r²SCAN and LAK are meta-GGAs, and HSE06 is a screened hybrid. A quadrupole coupling, as NMR sees it, is C_Q = eQV_zz/h, where V_zz is the largest principal value in size of the electric field gradient at the nucleus, with the atoms at rest and no spin. η is that tensor's asymmetry, from 0 to 1, and near 1 the sign of C_Q means little. Q is 2.85783 for ²H, −25.58 for ¹⁷O, 772 for ¹¹⁵In, 107 for ⁷¹Ga and 122 for ⁶⁷Zn, in mb (Pyykkö, Mol. Phys. 116, 1328, 2018), the last good to 8%. The cores are frozen, so their polarisation is left out. The atoms described are any H, any hydroxyl's O, the nearest metal to any H on metal and, where electrons are trapped, the nearby metal or pair of metals whose spheres gain most s electrons in r²SCAN. Beside an H, those must also match the metals that hold the electrons in our DFT code. If that leaves no O or no metal, the most changed one is added, which is that within 4 Å whose 1s level the defect moves most, up or down. In, Ga and Zn count as bonded to O within 2.65, 2.35 and 2.5 Å, and to H within 2.45, 2.2 and 2.25, and H to O within 1.3.", "film's_making": "The film is modelled by 7 cubic, periodic and stoichiometric cells of 156 atoms, with no surface and no hydrogen of their own. A learned potential cooled each from a melt, at 10 K/ps from 1,900 to 700 K, at no pressure. 1 more of this film's cells was dropped for beginning to crystallise. r²SCAN relaxed the cells to zero pressure, though a cube keeps a shear stress of about 1 GPa, and aged them: it put a vacancy (neutral, and +2) or a proton at each O, or a hydride beside each metal atom, relaxed, undid that and relaxed again, and kept any form that was over 0.04 eV lower with no O–O or metal–metal bond. A wider search can still find lower ones. A sputtered or ALD film isn't made so, and its structure may differ.", "known_errors": "Against PySCF's r²SCAN with all electrons in 11 small molecules, the gradients at In, Ga and Zn were on average 10 to 12% too small with the usual potentials, and 2 to 4% with semicore ones, which free the next s and p shells. With either they were about 4% too small at O, and 3% too large at H. In four cells of amorphous InGaZnO₄, semicore potentials raised In's by 10%, Ga's by 9% and Zn's by 4%. No value here is corrected for that. In five defects' cells with the usual potentials, a cutoff of 600 eV or four k-points moved an element's in r²SCAN by under 1% on average. No larger cell was tried, and no second code has repeated a film.", "lab_check": "Against seven measured couplings of Zn, Ga and O in crystalline oxides and hydroxides, r²SCAN's median miss was 20%, which misses our bar of 15%, LAK's 20% and HSE06's 18%. r²SCAN's were 20 to 26% too small at three Ga, 43% at the one Zn, and up to 17% too large at three O. With semicore potentials, which we tried afterwards, its median miss was 18%. We found none at In or H, or in a film.", "series": "Quadrupole couplings: added H atoms in amorphous In–Zn oxide (In:Zn = 1:2)", "cell": {"name": "cell 4, site 146", "atoms_with_no_defect": "In24 Zn48 O84", "side_Å": 12.48, "film's_density_g/cm³": 6.17}, "charge": "−1", "hydrogen_is": "a hydroxyl", "atoms_within_4_Å_of_the_defect_or_described_below,_by_their_numbers_in_this_cell,_xyz_in_Å": "H 156: 0.00 0.00 0.00; O 92: 0.11 -0.70 -0.70; O 128: -0.31 1.25 1.18; Zn 33: 1.60 -1.78 0.25; Zn 66: -1.14 2.08 -0.45; Zn 61: 1.77 1.32 0.98; Zn 42: -0.33 -0.31 2.39; O 108: 1.62 -0.48 1.82; In 20: -2.07 -1.26 -0.65; In 17: 0.78 0.65 -2.38; O 146: -2.41 0.76 -0.90; O 115: -1.83 -1.30 1.48; O 152: 2.26 1.28 -0.93; O 127: 0.04 2.67 -1.90; O 104: 0.70 -3.04 1.48; O 74: -1.29 -3.24 -0.74; Zn 49: -1.19 -3.25 1.38; Zn 25: 0.16 -3.09 -2.21; O 132: 1.40 3.38 1.10; O 103: 3.47 -1.56 -0.50; Zn 37: 1.61 3.35 -0.98; In 6: -0.49 3.11 2.22; O 141: 1.54 -3.50 -1.03", "about_this_form": ["In r²SCAN this form's highest filled level lies over the conduction edge or within 0.3 eV of it, so in a larger cell the band may take its electrons.", "Its H is bonded as at charge +1, and metals nearby trap the two further electrons. Except in Ga-rich films with no In, such forms nearly always lie over their site's form at +1 in HSE06, even with the Fermi level at the conduction edge."], "nuclei": [{"nucleus": "²H of atom 156", "is": "a hydroxyl's H", "neighbours_(and_how_many_O_each_metal_has)": "nearest O at 0.993 and 1.74 Å; its O has Zn at 2.07 Å (5 O), In at 2.25 Å (5 O), In at 2.26 Å (4 O)", "C_Q_MHz": {"r²SCAN": 0.208, "LAK": 0.205, "HSE06": 0.209}, "η": {"r²SCAN": 0.01, "LAK": 0.01, "HSE06": 0.01}}, {"nucleus": "¹⁷O of atom 92", "is": "a hydroxyl's O", "neighbours_(and_how_many_O_each_metal_has)": "Zn at 2.07 Å (5 O), In at 2.25 Å (5 O), In at 2.26 Å (4 O); H at 0.993 Å", "from_the_defect_Å": 0.99, "in_the_perfect_film": "Zn at 1.98 Å (4 O), In at 2.10 Å (5 O), Zn at 2.12 Å (5 O), In at 2.23 Å (5 O)", "moved_from_there_Å": 0.66, "in_the_perfect_film_in_r²SCAN": {"C_Q_MHz": 2.35, "η": 0.94}, "C_Q_MHz": {"r²SCAN": -4.58, "LAK": -5.0, "HSE06": -4.59}, "η": {"r²SCAN": 0.14, "LAK": 0.15, "HSE06": 0.2}}, {"nucleus": "¹¹⁵In of atom 17", "is": "a metal with a share of the trapped electrons", "neighbours": "O at 2.16, 2.21, 2.23 and 2.26 Å; nearest metal Zn at 2.63 Å", "from_the_defect_Å": 2.59, "in_the_perfect_film": "O at 2.10, 2.10, 2.13, 2.14 and 2.25 Å; nearest metal Zn at 2.95 Å", "moved_from_there_Å": 0.19, "s_electrons_gained_in_r²SCAN": 0.17, "in_the_perfect_film_in_r²SCAN": {"C_Q_MHz": 100, "η": 0.81}, "C_Q_MHz": {"r²SCAN": -325, "LAK": -345, "HSE06": -355}, "η": {"r²SCAN": 0.5, "LAK": 0.47, "HSE06": 0.49}}], "other_atoms_within_4_Å": {"columns": "the atom (and its neighbours), its distance from the defect in Å, C_Q in MHz in the perfect film in r²SCAN, the same here in r²SCAN, LAK and HSE06, and η here in r²SCAN", "rows": ["O 128 (InZn3) 1.74 2.23 2.44 2.25 2.54 0.46", "Zn 33 (5 O, was 4 O) 2.40 -10.2 16.8 17.1 16.7 0.33", "Zn 66 (4 O) 2.42 18.9 19.0 19.2 19.2 0.58", "Zn 61 (5 O) 2.42 17.5 -11.1 -11.2 -11.3 0.69", "Zn 42 (4 O) 2.43 20.3 21.8 22.3 22.1 0.50", "O 108 (InZn3) 2.49 -2.20 -2.05 -1.87 -2.29 0.77", "In 20 (5 O) 2.51 -235 310 307 326 0.46", "O 146 (In2Zn) 2.68 4.35 4.57 4.12 4.92 0.60", "O 115 (InZn3) 2.69 -2.55 -2.57 -2.46 -2.72 0.90", "O 152 (In2Zn2, was In2Zn) 2.75 3.03 2.39 2.24 2.51 0.76", "O 127 (InZn3) 3.28 -1.40 2.47 2.39 2.51 0.93", "O 104 (InZn3) 3.45 2.82 -3.82 -3.66 -3.95 0.63", "O 74 (In2Zn3) 3.57 2.63 2.78 2.68 2.88 0.76", "Zn 49 (5 O, was 4 O) 3.73 -24.6 -21.4 -21.8 -22.3 0.40", "Zn 25 (4 O, was 5 O) 3.80 -28.7 -35.4 -35.5 -37.9 0.13", "O 132 (In2Zn2) 3.82 -2.48 -2.19 -1.97 -2.41 0.72", "O 103 (InZn3) 3.84 -1.81 -2.29 -2.15 -2.47 0.23", "Zn 37 (4 O) 3.84 -26.2 -27.4 -28.1 -28.8 0.34", "In 6 (6 O, was 5 O) 3.85 301 -167 -165 -177 0.85", "O 141 (Zn4, was InZn3) 3.96 -1.71 2.73 2.61 2.76 0.10"]}, "run_times": ["r²SCAN ground state, with core levels and field gradients, in VASP, 2 runs (156 to 157 atoms): 675 to 748 s each on 16 vCPUs (AMD EPYC).", "LAK ground state, with core levels and field gradients, in VASP (157 atoms): 669 s on 16 vCPUs (Intel Xeon).", "HSE06 ground state, with core levels and field gradients, in VASP (157 atoms): 2,617 s on 16 vCPUs (AMD EPYC)."]}